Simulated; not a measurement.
{"title": "Selective deposition: W(CO)₆ [hexacarbonyltungsten] on a layer of the inhibitor SiMe₃(NMe₂) [(dimethylamino)trimethylsilane] on amorphous Al₂O₃ with 7.2 OH per nm²", "layer": {"each_molecule_binds_by": "SiMe₃(NMe₂) + H* → SiC₃H₉* + C₂H₇N", "molecules_in_the_full_cell": 3, "molecules_per_nm2": 2.7, "note": "The layer is taken as given here, whether or not it would form and last at a process's temperature."}, "notation": "A star marks what is bound to the surface, and an inhibitor's group is written as its formula in square brackets.", "series": [{"series": "Selective deposition: W(CO)₆ [hexacarbonyltungsten] on a layer of SiMe₃(NMe₂) [(dimethylamino)trimethylsilane] on each surface", "what_changes": "the surface"}, {"series": "Selective deposition: each precursor on a layer of SiMe₃(NMe₂) [(dimethylamino)trimethylsilane] on amorphous Al₂O₃ with 7.2 OH per nm²", "what_changes": "the precursor"}, {"series": "Selective deposition: W(CO)₆ [hexacarbonyltungsten] on a layer of each inhibitor on amorphous Al₂O₃ with 7.2 OH per nm²", "what_changes": "the inhibitor"}], "method": {"slab": "The slab was cut from a glass that the learned potential PET-MAD-S 1.6 quenched from the melt, and that r²SCAN+rVV10 relaxed to zero stress. Its lower part is held, and carries three split water molecules. That potential placed the water, and annealed the slab, and r²SCAN+rVV10 then chose among several forms. Learned potentials proposed the layer's packing. For this record DFT relaxed all but the 52 held atoms of the slab's 147 (Al₃₆Si₃C₉H₃₈O₆₁), in a periodic cell of 10.36 by 10.70 Å at 90° (1.11 nm²) that is 32.5 Å high. Those atoms and that height are the full layer's.", "dft": "Plane-wave PAW DFT, with a cutoff of 540 eV (around which the plane waves fade out), the Γ point alone, Gaussian smearing of 0.01 eV and a dipole correction. Each gas is one molecule in a box, at the same cutoff. Structures were converged on r²SCAN+rVV10's own forces, to 0.05 eV/Å, or at worst 0.1, unless a doubt says otherwise, by our optimiser, in which a learned potential only chooses the next point. Each energy is then a single point with a search for lower electronic states, magnetic ones included. The values in HSE06-D3(BJ), optB88-vdW, rev-vdW-DF2 and ωB97M-V are such single points on r²SCAN+rVV10's structures, and not those methods' own minima or saddles.", "search": "The structures were proposed by the potential PET-MAD (PET-MAD-S 1.6, learned from r²SCAN without spin), with D3(BJ) added. For binding, the whole precursor was dropped on the layer from up to 32 starts, and the lowest were briefly annealed with the layer. A reaction's own start counts as bound too, unless the potential's way in to it has a hump that would hinder it. A lower start behind such a hump is noted, or listed as a reaction if it binds by over 1.8 eV. Each search's energies count from the lowest, in DFT, of a few forms of the layer alone, among them any lower one that it had itself made. These reactions were searched, unless a note says otherwise: the sort that is fastest on the clean face and up to two others, at the roomiest places that the layer leaves, and the likeliest of a few sorts of attack on the inhibitor. For each, the precursor was lowered into the layer from up to 32 starts, held with its bonds half made, and annealed. The lowest structures were climbed to saddles, or scanned along those bonds. Where the top was low, the precursor was also drawn back out by stages, to look for a higher point on its way in. DFT then converged the best path's top and its products, but didn't follow the path between them. A saddle has a negative curvature in DFT along the reacting bonds, and may have soft unstable motions besides. Where none was reached, the top is a structure that springs held, without the springs' energy, which can lie above or below the true saddle. Where the way in has a top too, the values are for the one whose free energy at 500 K is estimated to be higher, and each rate takes whichever is higher by its own method and temperature. A second learned potential also annealed some of the best structures, and its structure is used where DFT found that clearly lower. A lower pose or path, or another reaction altogether, may exist.", "states": "All of these are r²SCAN+rVV10's, unless a key names another method. An atom's number is its place in the cell, and a bonded neighbour is any atom within about 1.3 times the sum of the covalent radii, which at a saddle can be a mere contact. Energies count from the surface before the step, with any arriving gas far away. A slab's gap and edges are those of the whole thin slab at its k-points, surface states and underside included, so they aren't the material's own. The dipole is the whole cell's, and is positive where its positive end is on top. The room above a site is the mean distance to the inhibitors' nearest heavy atom from points 1.5, 3 and 4.5 Å above it, each counted up to 6 Å. Positions are those of the precursor and the atoms that hold it, with the vacuum along +z.", "rates": "Rates are by transition-state theory, from each named method's energies on r²SCAN+rVV10's structures, with a value for each temperature. The spread is the range of the methods' logarithms. rev-vdW-DF2 and optB88-vdW are close kin, so their agreement shows little. Gases are ideal, with their translation, rigid rotation, symmetry number and spin. Calculated vibrations are r²SCAN+rVV10's harmonic ones, of the whole molecule and of the surface's light atoms that it engages. A small imaginary one counts as real, and any under 50 cm⁻¹ is raised to that. Estimated vibrations come from a rule of ours, which turns a gas's rigid motions into soft vibrations and is fitted to calculated ones, so their prefactors are only typical ones. On 919 calculated states, most of them outside that fit, it misses the free energy's thermal part by 12% on average (about 13-fold in a rate at 280 °C), and by far more with bulky ligands, so it's shifted to match a like calculated state where there is one. For a bulky precursor that is bonded or reacting on an insulator's layer, that shift instead comes from fits of ours to how tightly its structure is held, made on about 4,000 calculated states. With each face left out in turn, they miss those states' thermal part by 5% on average (about threefold in a rate at 250 °C). They're less sure in the most crowded states, and at a top that is no saddle. Every site is taken to cover 0.2 nm², to match the calculated one, to ignore its neighbours and to trap each molecule that strikes it while it's empty. Desorption follows from that by detailed balance. “At once” marks a constant over kT/h, about 10¹³ s⁻¹, where this theory fails and no spread is given. A reaction's rate is how fast an unreacted site is converted for good, if that were its only reaction. A product can fall back until its by-product leaves, or until a further step uses it up, which is assumed to take a second. Only the time that a site spends unreacted is counted, so a rate can exceed that step's. The rate includes the wait for a molecule, so it can't exceed the collisions, and methods that all reach that limit may still differ on the barrier. Tunnelling, other conformers and a weakly bound molecule's free gliding are left out, so the spread isn't the whole error. These are single steps on an ideal face, and not rates of growth."}, "known_errors": ["This method's transition states missed our check against measurements: r²SCAN+rVV10 put 18 of 19, mostly of small molecules on silicon and metals, lower against the gas than experiments do, and was off by 0.38 eV on average (76% of their mean size, or 3.7 decades in a rate at 250 °C), and rev-vdW-DF2 by 0.30 eV (59%). A second check judged r²SCAN+rVV10's mean errors by pass marks that we fixed beforehand. Its measurements are mostly of small molecules, and its desorptions mostly of weakly bound ones, near 200 K. The 55 free-energy barriers to desorption from metals were 22% off, mostly too high, which passes, but is no better than guessing one value for all (rev-vdW-DF2 was 30% off, mostly too low, and misses). Without Au and Ag r²SCAN+rVV10's error is 32%, which would miss. The 31 on bare oxides and graphite were 18% off, which passes (rev-vdW-DF2 was 29% off, and misses). The 20 prefactors of desorption were 1.5 decades off, mostly too high, which only just passes, but is no better than guessing one value for all. The 16 free-energy barriers to a first reaction on metals were 26% off, mostly too low, which misses (rev-vdW-DF2 was 26% off, mostly too low, and misses). The 14 free-energy barriers to a layer's decomposition on metals were 51% off, mostly too high, which misses, and is no better than guessing one value for all (rev-vdW-DF2 was 50% off, and misses). The worst was four times too high, in a perfect layer that left its fragments no free site, and 3 more layers gave no value. The 10 chances that a precursor reacts at a collision were 4.2 decades off, too high in 8, which misses, and is no better than guessing one value for all (rev-vdW-DF2 was 4.0 decades off, too high in 8, and misses). About half of those references are our estimates from the dose that saturates a face, whereas the calculation is for its best site. The 12 chances that H₂ or CH₄ reacts at a collision with a metal were 1.6 decades off, too high in 12, which passes (rev-vdW-DF2 was 1.0 decades off, too high in 10, and passes). The 43 full layers' densities were 27% off, which misses. On metals the outcome was right for 42 of 43 molecules that react on heating, and 18 of 27 that leave whole, which misses. Another 5 of its slowest cases hadn't ended. No rate was checked for a precursor of Mo, Ru or Hf, on a native oxide, or for any precursor on a layer.", "The layer is one packing in a small periodic cell, on an ideal slab, and a missing molecule repeats in every cell. A real layer has a range of gaps, and boundaries and dirt, and can spread aside to make room. A co-reactant can also change it, as by hydrolysing a silane's remaining ligands. So these numbers don't say whether a real film grows. No barrier in a layer has been checked against a measurement.", "Forty cases on layers were searched again, from another seed and with twice the effort. In r²SCAN+rVV10, 76 bound states moved by 0.06 eV on average (5% of the binding), and three were lower by 0.2 to 0.9 eV. 126 reactions' tops moved by 0.15 eV (13% of their mean distance from the gas's level): 12 were lower by 0.2 to 1.3 eV, and 14 higher by 0.2 to 1.0. So the fastest rate at 250 °C moved over a hundredfold on 17 of 75 faces. Both searches share their potentials and their rules for sites, and can miss the same path.", "Outside the rates, energies are electronic ones, extrapolated to no smearing, with no zero-point, thermal or entropy terms and no spin–orbit coupling. They hold for this slab and coverage, and the slab's size wasn't varied for this case.", "These are calculated steps on ideal slabs, and no forecast of whether or where a film grows, even where the methods agree. A rule that we built on such steps called 22 of 50 published cases of selective deposition rightly (44%), where always saying “no selectivity” gets 25.", "The Al₂O₃ slab isn't in its lowest form. The values here count from the slab as it was prepared, unless they say otherwise."], "doubts": ["This is one patch of 1.1 nm² of one glass, whose sites differ from each other and from other patches'."], "on_the_full_layer": {"doubts": ["Some of these results are doubtful; see the notes after them."], "the_layer_alone": {"room_above_the_roomiest_site_Å": 3.3, "gap_eV": {"r²SCAN+rVV10": 4.08, "HSE06-D3(BJ)": 4.98}, "band_edges_from_the_vacuum_eV": {"r²SCAN+rVV10": {"highest_filled": -6.45, "lowest_empty": -2.37}, "HSE06-D3(BJ)": {"highest_filled": -7.12, "lowest_empty": -2.15}}, "dipole_e_Å": -0.4}, "binding": {"value": {"quantity": "adsorption energy of the whole precursor, which is negative where it binds", "eV": {"r²SCAN+rVV10": -0.63, "HSE06-D3(BJ)": -0.73, "optB88-vdW": -0.83, "rev-vdW-DF2": -0.54, "ωB97M-V": -0.69}, "agreement": "The slab's 5 methods with dispersion agree on the sign, and span 0.29 eV, or 46% of r²SCAN+rVV10's value."}, "held_by": "hydrogen bonding of its O to the face's H", "shortest_distances_Å": {"its O to the face's H": 2.21}, "height_of_its_W_above_the_undisturbed_layer's_highest_heavy_atom_Å": 1.4, "bader_charge_of_the_bound_molecule_e": -0.03}, "reactions": [{"sort": "loss of its CO to the gas", "equation": "W(CO)₆ → W(CO)₅* + CO"}], "not_searched": ["No attack on the inhibitor was searched, since none of the usual sorts suits it and this precursor."], "rates": {"celsius": [150, 250, 350], "gas_pressure_Pa": 10, "log10_collisions_with_a_site_per_second": [4.1, 4.1, 4.1], "the_whole_molecule": {"vibrations": "estimated", "entropy_of_adsorption_J_per_mol_K_at_250_C_and_1_bar": -166, "desorption": {"log10_prefactor_per_second_at_250_C": 16.5, "arrhenius_activation_energy_eV_at_250_C": {"r²SCAN+rVV10": 0.52, "rev-vdW-DF2": 0.43, "optB88-vdW": 0.72, "HSE06-D3(BJ)": 0.62, "ωB97M-V": 0.57}, "log10_rate_constant_per_second": {"r²SCAN+rVV10": [10.3, 11.5, 12.3], "rev-vdW-DF2": [11.4, 12.4, 13.1], "optB88-vdW": [7.9, 9.6, 10.7], "HSE06-D3(BJ)": [9.1, 10.6, 11.5], "ωB97M-V": [9.7, 11.0, 11.9], "spread": [3.5, 2.8, 2.4]}}, "log10_share_of_sites_taken_if_it_did_not_react": {"r²SCAN+rVV10": [-6.2, -7.4, -8.3], "rev-vdW-DF2": [-7.3, -8.3, -9.0], "optB88-vdW": [-3.8, -5.5, -6.7], "HSE06-D3(BJ)": [-5.0, -6.5, -7.5], "ωB97M-V": [-5.6, -6.9, -7.8], "spread": [3.5, 2.8, 2.3]}}, "reactions": [{"equation": "W(CO)₆ → W(CO)₅* + CO"}]}, "notes_on_the_results": {"doubts": ["D3's coefficients for W switch near these structures, by a step of about 0.12 eV for each such atom, so HSE06-D3(BJ)'s values are less sure."]}}, "on_the_layer_with_one_molecule_missing": {"the_layer_alone": {"room_above_the_roomiest_site_Å": 4.3, "gap_eV": {"r²SCAN+rVV10": 4.16, "HSE06-D3(BJ)": 5.06}, "band_edges_from_the_vacuum_eV": {"r²SCAN+rVV10": {"highest_filled": -6.48, "lowest_empty": -2.32}, "HSE06-D3(BJ)": {"highest_filled": -7.15, "lowest_empty": -2.1}}, "dipole_e_Å": -0.36}, "binding": {"value": {"quantity": "adsorption energy of the whole precursor, which is negative where it binds", "eV": {"r²SCAN+rVV10": -0.7, "HSE06-D3(BJ)": -0.77, "optB88-vdW": -0.86, "rev-vdW-DF2": -0.5, "ωB97M-V": -0.77}, "agreement": "The slab's 5 methods with dispersion agree on the sign, and span 0.36 eV, or 51% of r²SCAN+rVV10's value."}, "held_by": "hydrogen bonding of its O to the face's H", "shortest_distances_Å": {"its O to the face's H": 2.27}, "height_of_its_W_above_the_undisturbed_layer's_highest_heavy_atom_Å": 0.0, "bader_charge_of_the_bound_molecule_e": -0.04}, "reactions": [{"sort": "loss of its CO to the gas", "equation": "W(CO)₆ → W(CO)₅* + CO", "outcome": "DFT converged a saddle, which in the learned potential leads from the whole precursor to the products. On the way in between the inhibitors, the potential found no hump that lay above both its own top of the reaction and a level 1.1 eV under the gas.", "values": [{"quantity": "energy of the saddle, from the layer and the gas apart", "eV": {"r²SCAN+rVV10": 0.76, "HSE06-D3(BJ)": 0.77, "optB88-vdW": 0.54, "rev-vdW-DF2": 0.97, "ωB97M-V": 0.72}, "agreement": "The slab's 5 methods with dispersion agree on the sign, and span 0.43 eV, or 57% of r²SCAN+rVV10's value."}, {"quantity": "barrier, from the bound precursor to the saddle", "eV": {"r²SCAN+rVV10": 1.46, "HSE06-D3(BJ)": 1.55, "optB88-vdW": 1.4, "rev-vdW-DF2": 1.47, "ωB97M-V": 1.48}, "agreement": "The slab's 5 methods with dispersion span 0.15 eV, or 10% of r²SCAN+rVV10's value."}, {"quantity": "that top less the same reaction's on the clean face, each from its own reactants apart, in its own cell and at its own best site, which needn't be the same one", "eV": {"r²SCAN+rVV10": 0.22, "HSE06-D3(BJ)": 0.31, "optB88-vdW": 0.15, "rev-vdW-DF2": 0.28, "ωB97M-V": 0.14}, "agreement": "The slab's 5 methods with dispersion agree on the sign, and span 0.17 eV, or 77% of r²SCAN+rVV10's value."}, {"quantity": "reaction energy with all the products on the surface, from the layer and the gas apart", "eV": {"r²SCAN+rVV10": -0.14, "HSE06-D3(BJ)": -0.21, "optB88-vdW": -0.39, "rev-vdW-DF2": 0.09, "ωB97M-V": -0.32}, "agreement": "The slab's 5 methods with dispersion disagree on the sign, and span 0.48 eV, or 343% of r²SCAN+rVV10's value."}, {"quantity": "reaction energy with its last product in the gas, from the layer and the gas apart", "eV": {"r²SCAN+rVV10": 0.11, "HSE06-D3(BJ)": 0.07, "optB88-vdW": -0.04, "rev-vdW-DF2": 0.31, "ωB97M-V": -0.05}, "agreement": "The slab's 5 methods with dispersion disagree on the sign, and span 0.36 eV, or 327% of r²SCAN+rVV10's value."}], "states": [{"state": "the reaction's top", "energy_eV": 0.76, "lengths_Å": {"W136–O107": 2.7, "W136–C137": 2.69}, "height_of_its_W_above_the_undisturbed_layer's_highest_heavy_atom_Å": -1.0, "bonded_neighbours_Å": {"O107": "H108 0.97, Al73 1.83", "W136": "C139 1.95, C143 2.00, C147 2.04, C145 2.05, C141 2.07", "C137": "O138 1.14"}, "bader_charges_e": {"O107": -1.38, "W136": 1.68, "C137": 1.09}, "gap_eV": {"r²SCAN+rVV10": 2.26, "HSE06-D3(BJ)": 2.91}, "dipole_e_Å": -0.59}, {"state": "the products on the surface", "energy_eV": -0.14, "lengths_Å": {"W136–O107": 2.26, "W136–C137": 5.04}, "height_of_its_W_above_the_undisturbed_layer's_highest_heavy_atom_Å": -1.4, "bonded_neighbours_Å": {"O107": "H108 0.97, Al73 1.87, W136 2.26", "W136": "C139 1.97, C143 1.99, C147 2.02, C145 2.05, C141 2.07, O107 2.26", "C137": "O138 1.13"}, "bader_charges_e": {"O107": -1.37, "W136": 1.71, "C137": 1.22}, "gap_eV": {"r²SCAN+rVV10": 2.7, "HSE06-D3(BJ)": 3.38}, "dipole_e_Å": -0.67}, {"state": "the surface without what leaves", "energy_eV": 0.11, "lengths_Å": {"W136–O107": 2.26}, "height_of_its_W_above_the_undisturbed_layer's_highest_heavy_atom_Å": -1.4, "bonded_neighbours_Å": {"O107": "H108 0.97, Al73 1.87, W136 2.26", "W136": "C139 1.97, C143 1.99, C147 2.02, C145 2.05, C141 2.07, O107 2.26"}, "bader_charges_e": {"O107": -1.37, "W136": 1.71}, "gap_eV": {"r²SCAN+rVV10": 2.71, "HSE06-D3(BJ)": 3.39}, "dipole_e_Å": -0.68}], "positions_Å": {"the reaction's top": "Al73 2.88 8.29 14.95; Al89 7.64 5.66 15.24; O107 3.12 8.23 16.77; H108 2.61 7.47 17.08; W136 4.81 7.69 18.82; C137 3.88 5.49 17.57; O138 4.17 4.39 17.57; C139 6.01 8.16 20.28; O140 6.69 8.43 21.16; C141 3.26 8.68 19.78; O142 2.47 9.22 20.40; C143 6.23 6.62 17.90; O144 6.97 5.90 17.37; C145 4.37 6.14 20.08; O146 4.21 5.34 20.89; C147 5.29 9.47 17.96; O148 5.51 10.55 17.61"}}], "not_searched": ["No attack on the inhibitor was searched, since none of the usual sorts suits it and this precursor."], "rates": {"celsius": [150, 250, 350], "gas_pressure_Pa": 10, "log10_collisions_with_a_site_per_second": [4.1, 4.1, 4.1], "the_whole_molecule": {"vibrations": "estimated", "entropy_of_adsorption_J_per_mol_K_at_250_C_and_1_bar": -166, "desorption": {"log10_prefactor_per_second_at_250_C": 16.5, "arrhenius_activation_energy_eV_at_250_C": {"r²SCAN+rVV10": 0.59, "rev-vdW-DF2": 0.39, "optB88-vdW": 0.75, "HSE06-D3(BJ)": 0.66, "ωB97M-V": 0.65}, "log10_rate_constant_per_second": {"r²SCAN+rVV10": [9.5, 10.9, 11.8], "rev-vdW-DF2": [11.9, 12.8, "at once"], "optB88-vdW": [7.6, 9.3, 10.5], "HSE06-D3(BJ)": [8.6, 10.2, 11.2], "ωB97M-V": [8.8, 10.3, 11.3], "spread": [4.3, 3.5, null]}}, "log10_share_of_sites_taken_if_it_did_not_react": {"r²SCAN+rVV10": [-5.4, -6.8, -7.7], "rev-vdW-DF2": [-7.7, -8.7, -9.3], "optB88-vdW": [-3.5, -5.2, -6.4], "HSE06-D3(BJ)": [-4.5, -6.1, -7.1], "ωB97M-V": [-4.6, -6.2, -7.2], "spread": [4.2, 3.5, 2.9]}}, "reactions": [{"equation": "W(CO)₆ → W(CO)₅* + CO", "vibrations": "calculated and estimated", "over_its_transition_state_from_the_bound_molecule": {"log10_prefactor_per_second_at_250_C": 11.2, "arrhenius_activation_energy_eV_at_250_C": {"r²SCAN+rVV10": 1.44, "rev-vdW-DF2": 1.45, "optB88-vdW": 1.38, "HSE06-D3(BJ)": 1.53, "ωB97M-V": 1.46}, "log10_rate_constant_per_second": {"r²SCAN+rVV10": [-5.9, -2.7, -0.4], "rev-vdW-DF2": [-6.1, -2.8, -0.6], "optB88-vdW": [-5.3, -2.1, 0.0], "HSE06-D3(BJ)": [-7.0, -3.5, -1.2], "ωB97M-V": [-6.3, -2.9, -0.7], "spread": [1.7, 1.4, 1.2]}}, "log10_reverse_rate_constant_per_second": {"r²SCAN+rVV10": [1.5, 3.5, 4.8], "rev-vdW-DF2": [1.6, 3.6, 4.9], "optB88-vdW": [1.1, 3.1, 4.6], "HSE06-D3(BJ)": [0.4, 2.6, 4.1], "ωB97M-V": [-0.3, 2.0, 3.6], "spread": [1.9, 1.6, 1.3]}, "desorption_of_its_by_product": {"log10_rate_constant_per_second": {"r²SCAN+rVV10": [12.9, "at once", "at once"], "rev-vdW-DF2": ["at once", "at once", "at once"], "optB88-vdW": [11.9, 12.4, 12.8], "HSE06-D3(BJ)": [12.6, "at once", "at once"], "ωB97M-V": [12.7, "at once", "at once"]}}, "log10_chance_that_a_colliding_molecule_reacts_before_it_leaves": {"r²SCAN+rVV10": [-15.5, -13.6, -12.2], "rev-vdW-DF2": [-18.0, -15.6, -13.9], "optB88-vdW": [-12.9, -11.5, -10.5], "HSE06-D3(BJ)": [-15.7, -13.7, -12.4], "ωB97M-V": [-15.0, -13.2, -11.9], "spread": [5.1, 4.1, 3.4]}, "log10_rate_per_site_per_second": {"r²SCAN+rVV10": [-11.3, -9.5, -8.2], "rev-vdW-DF2": [-13.9, -11.5, -9.9], "optB88-vdW": [-8.8, -7.4, -6.4], "HSE06-D3(BJ)": [-11.5, -9.6, -8.3], "ωB97M-V": [-10.9, -9.1, -7.9], "spread": [5.1, 4.1, 3.5]}}]}}, "run_times": ["annealing of the layer with the learned potential PET-MAD and D3(BJ), 2 runs (135 to 147 atoms): 353 to 649 s each on 16 vCPUs (AMD EPYC, Intel Xeon).", "search for the precursor's poses on the layer with the learned potential PET-MAD and D3(BJ), 2 runs (148 to 160 atoms): 891 to 1,092 s each on 16 vCPUs (AMD EPYC).", "search for the precursor's reaction in the layer with the learned potential PET-MAD and D3(BJ), 2 runs (148 to 160 atoms): 2,810 to 3,707 s each on 16 vCPUs (AMD EPYC, Intel Xeon).", "r²SCAN+rVV10 relaxation of a molecule in the DFT code, with the learned potential PET-MAD choosing the steps, 2 runs (2 to 13 atoms): 14 to 50 s each on 8 vCPUs (AMD EPYC).", "r²SCAN+rVV10 single point of a molecule in the DFT code, with a search for lower electronic states, 2 runs (2 to 13 atoms): 18 to 44 s each on 8 vCPUs (AMD EPYC).", "r²SCAN+rVV10 relaxation, with the learned potential PET-MAD choosing the steps, 15 runs (135 to 160 atoms): 26 to 534 s each on 16 vCPUs (AMD EPYC, Intel Xeon).", "anneals by molecular dynamics, and relaxations with a learned potential, and not DFT, 4 runs (148 to 160 atoms): 172 to 226 s each on one shared H100.", "r²SCAN+rVV10 single point, with a search for lower electronic states, 10 runs (135 to 160 atoms): 55 to 230 s each on 16 vCPUs (AMD EPYC, Intel Xeon).", "r²SCAN+rVV10 search for a saddle in the DFT code, with the learned potential PET-MAD choosing the steps, 3 runs (148 to 160 atoms): 88 to 144 s each on 16 vCPUs (AMD EPYC).", "rev-vdW-DF2 single point, with a search for lower electronic states, 2 runs (135 to 147 atoms): 52 to 55 s each on 16 vCPUs (AMD EPYC).", "optB88-vdW single point, with a search for lower electronic states, 2 runs (135 to 147 atoms): 46 to 55 s each on 16 vCPUs (AMD EPYC).", "HSE06-D3(BJ) single point, with a search for lower electronic states, 2 runs (135 to 147 atoms): 12 to 15 s each on one H200.", "ωB97M-V single point, with a search for lower electronic states, 2 runs (135 to 147 atoms): 26 to 36 s each on one H200.", "rev-vdW-DF2 single point of a molecule in the DFT code, with a search for lower electronic states, 2 runs (2 to 13 atoms): 12 to 24 s each on 8 vCPUs (AMD EPYC).", "optB88-vdW single point of a molecule in the DFT code, with a search for lower electronic states, 2 runs (2 to 13 atoms): 10 to 25 s each on 8 vCPUs (AMD EPYC).", "HSE06-D3(BJ) single point of a molecule in the DFT code, with a search for lower electronic states (13 atoms): 11 s on one H200.", "ωB97M-V single point of a molecule in the DFT code, with a search for lower electronic states (13 atoms): 20 s on one H200.", "HSE06-D3(BJ) single point of a molecule in the DFT code, with a search for lower electronic states (2 atoms): 11 s on 8 vCPUs (AMD EPYC).", "ωB97M-V single point of a molecule in the DFT code, with a search for lower electronic states (2 atoms): 28 s on 8 vCPUs (AMD EPYC).", "rev-vdW-DF2 single points on 4 structures in the DFT code, with a search for lower electronic states, 2 runs (148 to 160 atoms): 166 to 201 s each on 16 vCPUs (AMD EPYC).", "optB88-vdW single points on 4 structures in the DFT code, with a search for lower electronic states, 2 runs (148 to 160 atoms): 153 to 308 s each on 16 vCPUs (AMD EPYC, Intel Xeon).", "HSE06-D3(BJ) single points on 4 structures in the DFT code, with a search for lower electronic states, 2 runs (148 to 160 atoms): 710 to 871 s each on 16 vCPUs (AMD EPYC).", "ωB97M-V single points on 4 structures in the DFT code, with a search for lower electronic states, 2 runs (148 to 160 atoms): 2,749 to 3,229 s each on 16 vCPUs (AMD EPYC).", "r²SCAN+rVV10 force constants by finite differences in the DFT code, 3 runs (135 to 148 atoms): 97 to 881 s each on 16 vCPUs (AMD EPYC, Intel Xeon).", "r²SCAN+rVV10 force constants by finite differences in the DFT code (13 atoms): 1,566 s on 8 vCPUs (Intel Xeon)."]}